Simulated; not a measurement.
{"formula": "Ca4IrO6", "space_group": "R-3c", "property": "barrier to an atom's migration", "of": {"atom": "Ca", "mechanism": "interstitial", "path": "the easiest that leads in all three directions"}, "method": {"name": "r²SCAN in a supercell, on paths from nudged elastic bands in the learned potential PET-OMat", "program": "The DFT code, with UPET 0.3.1 and ASE 3.30 for the paths"}, "notes": ["The barrier is the least energy, above the lowest form of one isolated interstitial, at which the hops that were found join into one network in three directions. The energy to make the interstitial, its binding to other defects, and zero-point motion are left out.", "The potential's own figures, the hops' lengths and the size corrections come from structures that the learned potential PET-OMat relaxed and DFT didn't. The potential was trained on PBE.", "Each energy has its own size correction, for the strain between the defect and its periodic copies, which the potential finds in a cell of 198 atoms.", "An element's sites are numbered in the order in which the structure lists them.", "The search follows a limited number of forms and hops, and can miss a lower path.", "Fixed settings of the search for hops, unless a run says otherwise: BFGS relaxes the defect's forms to 0.015 eV/Å or for 150 steps, whichever comes first. Each hop is first relaxed halfway along, in up to 5 of the roomiest ways past the atoms in between. Only hops that may bear on a barrier, and a few more, get a band, by one of those ways. Another way gets one only if its middle lies below that band's top, so a lower way can be missed. A band starts with 5 to 9 images between its ends, and has springs of 1 eV/Å² and the improved tangent. FIRE moves it to 0.3 eV/Å or for 25 steps, and then, with its top image climbing and looser limits for the others, to 0.04 eV/Å or for 80 steps. A band that passes a resting place is split there. A top image that hasn't settled is then moved on its own, by BFGS. A hop is given up if its ends relax to other places, if over 0.12 eV/Å is left on its top image, or if an atom jumps over 2.2 Å between images. In a larger cell BFGS relaxes each form and saddle to 0.01 eV/Å or for 110 steps, with a saddle kept from moving along its band. Any band still running 120 minutes into the search is stopped, and so is any relaxation at 180 minutes.", "Fixed settings of DFT's correction of a hop: it takes up to 10 quasi-Newton steps, which start from the potential's force constants and move no atom over 0.2 Å. They end once the next is predicted to change the energy by under 0.02 eV, or 0.06 after the last that is allowed, and that change is added. A saddle whose first forces reach 0.15 eV/Å (rms) is also tested by a step off it, if any step is left.", "The values leave out spin–orbit coupling.", "The remaining notes are on the crystal's structure and ground state.", "The ground state's two gaps alone don't show whether spin–orbit coupling has inverted the bands.", "Without a U, r²SCAN can turn an insulating oxide or halide with moments into a metal.", "The magnetic orders were compared without spin–orbit coupling, which is strong on Ir, and can change which is lowest.", "r²SCAN can give a metal moments that are too large, or that the real one lacks, and can choose the wrong order."], "caution": "Some of these results are doubtful; see the notes after them.", "values": {"barrier_in_all_three_directions_eV": 0.62, "hops_calculated_in_DFT": [{"between": "form A and form A", "atoms_move_by_Å": [2.34, 2.33, 1.55, 1.55], "saddle_above_the_lowest_form_eV": 0.62}, {"between": "form A and form B", "atoms_move_by_Å": [2.34, 2.15, 1.55], "saddle_above_the_lowest_form_eV": 0.62}, {"between": "form A and form A", "atoms_move_by_Å": [2.39, 2.33, 1.55, 1.55], "saddle_above_the_lowest_form_eV": 0.62}, {"between": "form A and form A", "atoms_move_by_Å": [2.4, 2.39, 1.55, 1.55], "saddle_above_the_lowest_form_eV": 0.62}, {"between": "form A and form B", "atoms_move_by_Å": [2.39, 2.15, 1.55], "saddle_above_the_lowest_form_eV": 0.62}, {"between": "form B and form B", "atoms_move_by_Å": [2.15, 2.15], "saddle_above_the_lowest_form_eV": 0.62}], "neighbours_of_the_atom_that_moves_farthest": {"at_the_limiting_saddle": "5 O at 2.14 to 2.44 Å and 2 Ir at 3.13 to 3.55 Å", "nearest_other_atom_there": "Ca at 2.68 Å", "nearest_O_there_had_they_not_moved": "2.04 to 2.80 Å"}, "size_correction_in_the_barrier_eV": -0.04, "by_the_learned_potential_alone": {"barrier_in_all_three_directions_eV": 0.57, "energies_along_the_limiting_hop_without_size_correction_eV": [0.01, 0.28, 0.4, 0.62, 0.44, 0.3, 0.01], "limiting_hop_bows_by_Å": 0.2}}, "structure": {"cell": {"a": 9.328, "c": 11.144}, "sites": [["Ca", "6a", 0, 0, 0.25], ["Ca", "18e", 0.3615, 0, 0.25], ["Ir", "6b", 0, 0, 0], ["O", "36f", 0.0321, 0.1918, 0.3959]], "relaxed_in": "r²SCAN", "starting_structure": "a measured one from the Crystallography Open Database"}, "ground_state": {"method": "r²SCAN", "program": "dft", "energy_above_hull_meV_per_atom": 30, "magnetic_order": "ferromagnetic", "kind_of_order_is_decided_in_this_method": false}, "notes_on_the_results": {"notes": ["The supercell has 66 atoms and repeats every 9.3 Å, with the crystal's lattice held. The interstitial is neutral, since the crystal comes out as a metal. If the real one has a gap, its interstitial may be charged, and have another barrier.", "As the potential relaxes it, without DFT, the interstitial can rest in several forms. Form A is a pair of Ca atoms 2.84 Å apart, in place of one on a site of Ca1. Form B, which is 0.24 eV higher, is at (0.46, 0.13, 0.08), with 6 O at 2.19 to 2.43 Å and 3 Ca at 2.51 to 2.67 Å.", "The path also needs 1 other kind of hop, with a lower saddle, which this calculation left to the potential.", "The supercell's net moment is 4.0 μB with the interstitial at rest, and 4.0 at the saddle. Each was started from one pattern of spins, and other states of the spins or orbitals, which weren't searched, could shift the barrier.", "On the potential's interstitial and saddle, r²SCAN found forces of 0.11 eV/Å (rms). Relaxing them in r²SCAN moved atoms by up to 0.04 Å. That took 1 step for the interstitial and 1 step for the saddle.", "Of 30 candidate hops, the potential has a finished band for 9. With no correction for the cell's size, it has the limiting hop's top at 0.62 eV. The lowest hop that this calculation left to the potential is one from form A to form B, of 1.55 Å, with its top at 0.31 eV. Those with no finished band include one from form A to form B, in which 2 atoms move, by 3.37 and 1.55 Å, whose roughly relaxed middle lies at 0.91 eV.", "The easiest path takes 0.62 eV, by a calculation that rests partly on structures which only the potential relaxed.", "To the potential this lattice is squeezed, with a mean pressure of 3.4 GPa, which can shift its own values. PET-OMat takes no spins as input, and learned mostly from parallel ones.", "In the supercell the potential has 0.61 eV for the saddle that limits its own easiest path, and on the same structures, with no atom moved, a second potential, MACE-MPA-0, has 0.68 eV.", "The remaining notes are on the crystal's structure and ground state.", "The magnetic order is undecided, since the lowest states are too close to rank with confidence.", "A distortion to a lower symmetry strains the crystal by up to 1.0% and shifts atoms by up to 0.03 Å, which is averaged out in the structure that is given."]}, "run_times": {"this_property": ["The learned potential PET-OMat, relaxations and nudged elastic bands for an interstitial's hops, then single points of the smaller cell in MACE-MPA-0 (67 atoms, at least 9 paths, minima and saddles relaxed again with 199 atoms): 14 min on 16 vCPUs (AMD EPYC).", "The learned potential PET-OMat, finite-difference Hessian to precondition DFT's steps, 7 runs (67 atoms): 27 to 43 s each on 4 vCPUs, summing to 4.0 min.", "r²SCAN single point, 26 runs (67 atoms, 100 k-points, spin-polarised): 5.5 to 12 min each on 16 vCPUs (AMD EPYC), summing to 3.4 h.", "Together these used 58 vCPU-hours."]}}